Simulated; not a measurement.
{"formula": "EuAuP", "space_group": "P6_3/mmc", "property": "magnetic moments under pressure", "method": {"name": "r²SCAN, from cells of slightly less and more volume with the shape and atoms relaxed, at 0 K", "program": "dft", "known_error": "In our tests of r²SCAN on three strongly magnetic metals, the net moment's fall with pressure was within 12% of the measured one in two of them, but three times too small in YFe₂, and in 29 crystals whose d ln m/d ln V was 1 or more, another meta-GGA found no magnetic order in half, and typically differed by a factor of two in the rest."}, "notes": ["The values leave out spin–orbit coupling.", "The remaining notes are on the crystal's structure and ground state.", "r²SCAN puts Eu's filled 4f levels too high, which narrows the gap of a compound of divalent Eu or closes it, and its volume can be 5% too small.", "r²SCAN can choose the wrong magnetic order in a metal."], "caution": "The crystal's structure or ground state is in some doubt; see the notes after the results.", "values": {"log_moment_slope_with_log_volume": 0.02, "hydrostatic_bulk_modulus_GPa": 73.6}, "structure": {"cell": {"a": 4.292, "c": 8.288}, "sites": [["Eu", "2a", 0, 0, 0], ["Au", "2c", "1/3", "2/3", 0.25], ["P", "2d", "1/3", "2/3", 0.75]], "relaxed_in": "r²SCAN", "starting_structure": "a measured one from the Crystallography Open Database"}, "ground_state": {"method": "r²SCAN", "program": "dft", "energy_above_hull_meV_per_atom": 0, "magnetic_order": "ferromagnetic"}, "notes_on_the_results": {"notes": ["With 2% less and more volume (steps of 0.02 in ln V), and the shape and atoms relaxed, in the same magnetic order, the pressure changes by +1.54 and −1.41 GPa, which is a bulk modulus of 73.6 GPa. Each 1% of volume changes a by 0.22% and c by 0.56%.", "The integral of the spin density's size, which is 2.39 μB per atom, changes by −0.05% when squeezed and by +0.04% when stretched, so d ln m/d ln V is 0.02. The net moment changes by +0.001 and −0.001 μB per formula unit.", "The remaining notes are on the crystal's structure and ground state.", "Spin–orbit coupling takes the ground state's density of states at the Fermi level from 0.23 to 0.55 per eV per atom. So large a change may come from a sharp peak, and is then unreliable."]}, "run_times": {"this_property": ["r²SCAN relaxation in a fixed cell, 7 runs (6 atoms, 864 k-points, spin-polarised, 1 step): 12 to 16 s each on 16 vCPUs (AMD EPYC), summing to 98 s."]}}